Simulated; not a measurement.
{"formula": "K3Na2LiTeO6", "space_group": "Cc", "property": "infrared spectrum", "method": {"name": "r²SCAN, from the harmonic vibrations at Γ and the Born charges", "program": "dft", "known_error": "In our tests of r²SCAN on 200 measured infrared and Raman lines of 41 crystals, half of the frequencies were within 1.6% and nine in ten within 7%, soft ones worst, but no intensity was compared with a measurement."}, "notes": ["By symmetry, the optical modes are 37A′ + 38A″, seen in both Raman and infrared spectra.", "Only a few kinds of bond are examined in naming a mode's motion, so it may also stretch others.", "The lines are at their harmonic, transverse frequencies. Stability away from Γ wasn't calculated. Intensities are areas, averaged over directions and for a mole of the formula as it's written. A relative one has the largest as 100. Brackets give the direction of the field that is absorbed. Only the main shares of the kinetic energy are given.", "The values leave out spin–orbit coupling.", "The remaining notes are on the crystal's structure and ground state.", "The gap in r²SCAN is typically 20 to 30% too narrow, by our tests."], "values": {"infrared_active_lines": 75, "strongest_line_cm-1": 387, "its_intensity_km_per_mol": 748, "total_intensity_km_per_mol": 5215, "highest_polar_longitudinal_frequency_cm-1": 673, "lines": [{"frequency_cm-1": 38, "symmetry": "A′ (⊥ b)", "relative_intensity": 3, "raman_active": true, "kinetic_energy": "K 88%"}, {"frequency_cm-1": 56, "symmetry": "A′ (⊥ b)", "relative_intensity": 2, "raman_active": true, "kinetic_energy": "K 87%"}, {"frequency_cm-1": 81, "symmetry": "A″ (∥ b)", "relative_intensity": 0, "raman_active": true, "kinetic_energy": "K 77%"}, {"frequency_cm-1": 95, "symmetry": "A′ (⊥ b)", "relative_intensity": 12, "raman_active": true, "kinetic_energy": "K 49%, Te 27%, O 21%"}, {"frequency_cm-1": 100, "symmetry": "A″ (∥ b)", "relative_intensity": 0, "raman_active": true, "kinetic_energy": "K 65%, Na 21%"}, {"frequency_cm-1": 104, "symmetry": "A″ (∥ b)", "relative_intensity": 6, "raman_active": true, "kinetic_energy": "K 82%"}, {"frequency_cm-1": 106, "symmetry": "A′ (⊥ b)", "relative_intensity": 0, "raman_active": true, "kinetic_energy": "K 71%"}, {"frequency_cm-1": 111, "symmetry": "A″ (∥ b)", "relative_intensity": 0, "raman_active": true, "kinetic_energy": "K 94%"}, {"frequency_cm-1": 111, "symmetry": "A′ (⊥ b)", "relative_intensity": 3, "raman_active": true, "kinetic_energy": "K 59%, Na 21%"}, {"frequency_cm-1": 121, "symmetry": "A′ (⊥ b)", "relative_intensity": 1, "raman_active": true, "kinetic_energy": "K 55%, Na 17%, Te 16%"}, {"frequency_cm-1": 122, "symmetry": "A″ (∥ b)", "relative_intensity": 0, "raman_active": true, "kinetic_energy": "K 42%, Na 26%, Te 20%"}, {"frequency_cm-1": 123, "symmetry": "A′ (⊥ b)", "relative_intensity": 2, "raman_active": true, "kinetic_energy": "K 66%"}, {"frequency_cm-1": 131, "symmetry": "A″ (∥ b)", "relative_intensity": 2, "raman_active": true, "kinetic_energy": "K 46%, Te 27%, O 15%"}, {"frequency_cm-1": 146, "symmetry": "A′ (⊥ b)", "relative_intensity": 1, "raman_active": true, "kinetic_energy": "Na 43%, K 43%"}, {"frequency_cm-1": 147, "symmetry": "A″ (∥ b)", "relative_intensity": 4, "raman_active": true, "kinetic_energy": "K 51%, O 19%, Te 19%"}, {"frequency_cm-1": 152, "symmetry": "A′ (⊥ b)", "relative_intensity": 2, "raman_active": true, "kinetic_energy": "K 49%, O 25%, Na 21%"}, {"frequency_cm-1": 155, "symmetry": "A″ (∥ b)", "relative_intensity": 2, "raman_active": true, "kinetic_energy": "K 51%, Te 32%"}, {"frequency_cm-1": 162, "symmetry": "A″ (∥ b)", "relative_intensity": 3, "raman_active": true, "kinetic_energy": "K 63%, O 20%"}, {"frequency_cm-1": 166, "symmetry": "A′ (⊥ b)", "relative_intensity": 4, "raman_active": true, "kinetic_energy": "K 65%, O 17%, Na 15%"}, {"frequency_cm-1": 167, "symmetry": "A″ (∥ b)", "relative_intensity": 0, "raman_active": true, "kinetic_energy": "K 45%, O 25%, Na 24%"}, {"frequency_cm-1": 179, "symmetry": "A″ (∥ b)", "relative_intensity": 1, "raman_active": true, "kinetic_energy": "K 64%, Na 15%"}, {"frequency_cm-1": 183, "symmetry": "A′ (⊥ b)", "relative_intensity": 1, "raman_active": true, "kinetic_energy": "Na 59%, K 19%"}, {"frequency_cm-1": 185, "symmetry": "A″ (∥ b)", "relative_intensity": 0, "raman_active": true, "kinetic_energy": "Na 51%, K 41%"}, {"frequency_cm-1": 193, "symmetry": "A″ (∥ b)", "relative_intensity": 0, "raman_active": true, "kinetic_energy": "O 57%, Na 22%, K 16%"}, {"frequency_cm-1": 194, "symmetry": "A′ (⊥ b)", "relative_intensity": 4, "raman_active": true, "kinetic_energy": "K 65%, Na 17%"}, {"frequency_cm-1": 196, "symmetry": "A″ (∥ b)", "relative_intensity": 10, "raman_active": true, "kinetic_energy": "Na 37%, K 31%, Te 20%"}, {"frequency_cm-1": 201, "symmetry": "A′ (⊥ b)", "relative_intensity": 0, "raman_active": true, "kinetic_energy": "O 47%, Na 32%, K 17%"}, {"frequency_cm-1": 205, "symmetry": "A′ (⊥ b)", "relative_intensity": 1, "raman_active": true, "kinetic_energy": "K 55%, Na 37%"}, {"frequency_cm-1": 213, "symmetry": "A′ (⊥ b)", "relative_intensity": 0, "raman_active": true, "kinetic_energy": "O 58%, K 35%"}, {"frequency_cm-1": 222, "symmetry": "A″ (∥ b)", "relative_intensity": 3, "raman_active": true, "kinetic_energy": "Na 60%, K 23%"}, {"frequency_cm-1": 223, "symmetry": "A″ (∥ b)", "relative_intensity": 11, "raman_active": true, "kinetic_energy": "Na 47%, K 42%"}, {"frequency_cm-1": 231, "symmetry": "A″ (∥ b)", "relative_intensity": 0, "raman_active": true, "kinetic_energy": "O 58%, Na 31%"}, {"frequency_cm-1": 245, "symmetry": "A″ (∥ b)", "relative_intensity": 0, "raman_active": true, "kinetic_energy": "O 61%, Na 27%"}, {"frequency_cm-1": 246, "symmetry": "A′ (⊥ b)", "relative_intensity": 2, "raman_active": true, "kinetic_energy": "O 61%, Na 28%"}, {"frequency_cm-1": 255, "symmetry": "A′ (⊥ b)", "relative_intensity": 12, "raman_active": true, "kinetic_energy": "Na 75%"}, {"frequency_cm-1": 264, "symmetry": "A″ (∥ b)", "relative_intensity": 0, "raman_active": true, "kinetic_energy": "Na 75%, O 16%"}, {"frequency_cm-1": 265, "symmetry": "A′ (⊥ b)", "relative_intensity": 0, "raman_active": true, "kinetic_energy": "O 53%, Na 42%"}, {"frequency_cm-1": 268, "symmetry": "A″ (∥ b)", "relative_intensity": 0, "raman_active": true, "kinetic_energy": "Na 55%, O 41%"}, {"frequency_cm-1": 289, "symmetry": "A′ (⊥ b)", "relative_intensity": 6, "raman_active": true, "kinetic_energy": "O 69%, Na 27%"}, {"frequency_cm-1": 297, "symmetry": "A′ (⊥ b)", "relative_intensity": 8, "raman_active": true, "kinetic_energy": "Na 68%, O 20%"}, {"frequency_cm-1": 297, "symmetry": "A″ (∥ b)", "relative_intensity": 0, "raman_active": true, "kinetic_energy": "O 72%"}, {"frequency_cm-1": 298, "symmetry": "A′ (⊥ b)", "relative_intensity": 4, "raman_active": true, "kinetic_energy": "O 75%"}, {"frequency_cm-1": 330, "symmetry": "A″ (∥ b)", "relative_intensity": 0, "raman_active": true, "kinetic_energy": "O 89%"}, {"frequency_cm-1": 344, "symmetry": "A′ (⊥ b)", "relative_intensity": 1, "raman_active": true, "kinetic_energy": "O 92%"}, {"frequency_cm-1": 357, "symmetry": "A″ (∥ b)", "relative_intensity": 4, "raman_active": true, "kinetic_energy": "O 74%"}, {"frequency_cm-1": 361, "symmetry": "A′ (⊥ b)", "relative_intensity": 66, "raman_active": true, "kinetic_energy": "O 50%, Li 24%, Te 18%"}, {"frequency_cm-1": 364, "symmetry": "A″ (∥ b)", "relative_intensity": 27, "raman_active": true, "kinetic_energy": "O 58%, Li 22%, Te 16%"}, {"frequency_cm-1": 387, "symmetry": "A′ (⊥ b)", "relative_intensity": 100, "raman_active": true, "kinetic_energy": "O 64%, Te 27%"}, {"frequency_cm-1": 390, "symmetry": "A″ (∥ b)", "relative_intensity": 0, "raman_active": true, "kinetic_energy": "O 91%"}, {"frequency_cm-1": 405, "symmetry": "A″ (∥ b)", "relative_intensity": 0, "raman_active": true, "kinetic_energy": "O 57%, Li 41%"}, {"frequency_cm-1": 406, "symmetry": "A′ (⊥ b)", "relative_intensity": 6, "raman_active": true, "kinetic_energy": "O 65%, Li 29%"}, {"frequency_cm-1": 422, "symmetry": "A″ (∥ b)", "relative_intensity": 0, "raman_active": true, "kinetic_energy": "O 93%"}, {"frequency_cm-1": 423, "symmetry": "A′ (⊥ b)", "relative_intensity": 6, "raman_active": true, "kinetic_energy": "O 76%, Li 21%"}, {"frequency_cm-1": 431, "symmetry": "A″ (∥ b)", "relative_intensity": 15, "raman_active": true, "kinetic_energy": "O 70%, Te 18%"}, {"frequency_cm-1": 435, "symmetry": "A′ (⊥ b)", "relative_intensity": 10, "raman_active": true, "kinetic_energy": "O 79%, Te 17%"}, {"frequency_cm-1": 436, "symmetry": "A′ (⊥ b)", "relative_intensity": 0, "raman_active": true, "kinetic_energy": "O 95%"}, {"frequency_cm-1": 444, "symmetry": "A″ (∥ b)", "relative_intensity": 0, "raman_active": true, "kinetic_energy": "O 63%, Li 32%", "motion": "stretches Li–O"}, {"frequency_cm-1": 461, "symmetry": "A″ (∥ b)", "relative_intensity": 3, "raman_active": true, "kinetic_energy": "O 77%"}, {"frequency_cm-1": 466, "symmetry": "A′ (⊥ b)", "relative_intensity": 4, "raman_active": true, "kinetic_energy": "O 68%, Li 27%"}, {"frequency_cm-1": 480, "symmetry": "A′ (⊥ b)", "relative_intensity": 21, "raman_active": true, "kinetic_energy": "O 52%, Li 41%", "motion": "stretches Li–O"}, {"frequency_cm-1": 499, "symmetry": "A″ (∥ b)", "relative_intensity": 11, "raman_active": true, "kinetic_energy": "O 66%, Li 26%"}, {"frequency_cm-1": 521, "symmetry": "A″ (∥ b)", "relative_intensity": 13, "raman_active": true, "kinetic_energy": "O 90%", "motion": "stretches Te–O"}, {"frequency_cm-1": 527, "symmetry": "A′ (⊥ b)", "relative_intensity": 46, "raman_active": true, "kinetic_energy": "O 88%", "motion": "stretches Te–O"}, {"frequency_cm-1": 543, "symmetry": "A″ (∥ b)", "relative_intensity": 55, "raman_active": true, "kinetic_energy": "O 80%", "motion": "stretches Te–O"}, {"frequency_cm-1": 546, "symmetry": "A′ (⊥ b)", "relative_intensity": 2, "raman_active": true, "kinetic_energy": "O 89%", "motion": "stretches Te–O"}, {"frequency_cm-1": 566, "symmetry": "A′ (⊥ b)", "relative_intensity": 44, "raman_active": true, "kinetic_energy": "O 90%", "motion": "stretches Te–O"}, {"frequency_cm-1": 569, "symmetry": "A″ (∥ b)", "relative_intensity": 3, "raman_active": true, "kinetic_energy": "O 83%", "motion": "stretches Te–O"}, {"frequency_cm-1": 572, "symmetry": "A′ (⊥ b)", "relative_intensity": 39, "raman_active": true, "kinetic_energy": "O 91%", "motion": "stretches Te–O"}, {"frequency_cm-1": 580, "symmetry": "A″ (∥ b)", "relative_intensity": 0, "raman_active": true, "kinetic_energy": "O 78%, Li 17%", "motion": "stretches Te–O"}, {"frequency_cm-1": 583, "symmetry": "A′ (⊥ b)", "relative_intensity": 24, "raman_active": true, "kinetic_energy": "O 89%", "motion": "stretches Te–O"}, {"frequency_cm-1": 592, "symmetry": "A″ (∥ b)", "relative_intensity": 13, "raman_active": true, "kinetic_energy": "O 58%, Li 40%", "motion": "stretches Li–O and Te–O"}, {"frequency_cm-1": 603, "symmetry": "A″ (∥ b)", "relative_intensity": 33, "raman_active": true, "kinetic_energy": "O 82%", "motion": "stretches Te–O"}, {"frequency_cm-1": 611, "symmetry": "A′ (⊥ b)", "relative_intensity": 30, "raman_active": true, "kinetic_energy": "Li 84%", "motion": "stretches Li–O"}, {"frequency_cm-1": 644, "symmetry": "A′ (⊥ b)", "relative_intensity": 1, "raman_active": true, "kinetic_energy": "O 100%", "motion": "stretches Te–O"}, {"frequency_cm-1": 660, "symmetry": "A″ (∥ b)", "relative_intensity": 0, "raman_active": true, "kinetic_energy": "O 74%, Li 25%", "motion": "stretches Te–O and Li–O"}]}, "structure": {"cell": {"a": 9.238, "b": 11.909, "c": 6.761, "beta": 93.7}, "sites": [["K", "4a", 0, 0.0167, 0], ["K", "4a", 0.1476, 0.4598, 0.5343], ["K", "4a", 0.3294, 0.0485, 0.3464], ["Na", "4a", 0.0476, 0.2709, 0.8826], ["Na", "4a", 0.2443, 0.2854, 0.1854], ["Li", "4a", 0.1368, 0.2196, 0.5323], ["Te", "4a", 0.3892, 0.2426, 0.781], ["O", "4a", 0.0025, 0.3799, 0.1805], ["O", "4a", 0.0637, 0.1627, 0.2823], ["O", "4a", 0.2136, 0.1473, 0.7699], ["O", "4a", 0.2771, 0.3673, 0.878], ["O", "4a", 0.3323, 0.2874, 0.507], ["O", "4a", 0.4469, 0.1996, 0.0552]], "relaxed_in": "r²SCAN", "starting_structure": "a measured one from the Crystallography Open Database"}, "ground_state": {"method": "r²SCAN", "program": "dft", "energy_above_hull_meV_per_atom": 0, "magnetic_order": "none"}, "notes_on_the_results": {"notes": ["The Born charges, as means over directions and each element's atoms, are 1.18 for K, 1.02 for Na, 0.88 for Li, 4.39 for Te and −1.81 for O. A line's dipole needn't follow from the mean Born charges, since their principal values run from 0.98 to 1.54 for K, from 0.65 to 1.29 for Li and from −2.50 to −1.37 for O."]}, "run_times": {"this_property": ["r²SCAN DFPT Γ-point phonons, permittivity and Born charges with their ground state (26 atoms, 24 k-points, further k-points of its own for the field's response): 70 s on 16 vCPUs (AMD EPYC)."]}}